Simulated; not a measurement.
{"formula": "La2RuRh3", "space_group": "P6_3/mmc", "property": "Mössbauer parameters", "of": {"nucleus": "99Ru"}, "method": {"name": "r²SCAN", "program": "dft", "known_error": "In our tests its isomer shifts missed 11 measured ones by 0.06 mm/s on average, of a range of 1.9."}, "notes": ["The parameters are for atoms at rest. Velocities are for the γ ray of 89.4 keV. The coupling is eQVzz, for the excited level's tabulated quadrupole moment Q of +231 mb (Stone, IAEA, INDC(NDS)-0833, 2021).", "The isomer shift is against Ru metal, from the density at the nucleus by a straight line that is fitted to the measured shifts of 11 sites. Four of those are complex ions, which we calculated in salts of our own choice. We haven't compared this nucleus's calculated couplings with measured ones."], "values": {"sites": {"Ru": {"isomer_shift_mm_per_s": 0.0, "quadrupole_coupling_mm_per_s": -0.24, "Vzz_1e21_V_per_m2": -3.06, "asymmetry": 0, "Vzz_axis": "along c"}}}, "structure": {"cell": {"a": 5.434, "c": 8.787}, "sites": [["La", "4f", "1/3", "2/3", 0.0684], ["Ru", "2a", 0, 0, 0], ["Rh", "6h", 0.8348, 0.6696, 0.25]], "relaxed_in": "r²SCAN", "starting_structure": "a guess, made by putting other elements into a known structure and scaling its cell"}, "ground_state": {"method": "r²SCAN", "program": "dft", "energy_above_hull_meV_per_atom": 86, "magnetic_order": "none"}, "notes_on_the_results": {"notes": ["By Löwdin's projections, Ru's d orbitals hold 7.30 electrons, and dxy + dx²−y² − (dxz + dyz)/2 − dz² is +0.35, with z along the axis of Vzz. These counts move charge from anions to cations, so they compare only between sites with like neighbours, and to about 0.03 electron. A positive imbalance makes Vzz more positive, but uneven p orbitals, which aren't counted, often outweigh it."]}, "run_times": {"this_property": ["r²SCAN single point with electric field gradients (12 atoms, 1,152 k-points): 12 s on 16 vCPUs (Intel Xeon).", "r²SCAN single point with electric field gradients (12 atoms, 486 k-points): 23 s on 4 vCPUs (AMD EPYC).", "r²SCAN single point (12 atoms, 486 k-points): 48 s on 4 vCPUs (Intel Xeon).", "Together these used 7.9 vCPU-minutes."]}}